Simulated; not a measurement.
{"formula": "TaNi9Sn2", "space_group": "P4/mmm", "property": "optical response and colour of a metal", "method": {"name": "r²SCAN", "program": "dft", "known_error": "In our tests on 21 metals, its reflectance near 633 nm missed the measured one by 4 percentage points in the median, but by 19 to 28 in copper, TiN and AuAl₂, and in an earlier test by 38 in VN."}, "notes": ["The spectrum is that of independent particles, without local fields or spin–orbit coupling. The free electrons' damping isn't calculated, but taken as 0.1 eV. The transitions between bands are smeared by 0.1 eV, and their lifetimes, which would smooth peaks and dips, are left out.", "A reflectance is a flat surface's at normal incidence, and the colour is that of its mirror reflection in daylight. They and ε are means over polarisations. The film is free-standing and has that mean ε, and the sunlight is AM1.5G. The sphere is far smaller than the wavelength, and a value for a range is a mean over photon energy.", "The lowest plasmon is taken as the first energy at which ε₁ rises through zero with an ε₂ under 2, or under 5 if that zero is sharp. The strongest peak of energy loss can lie far higher. Over 8 eV ε₁ often grazes zero, so the plasmon can be many eV wide, and another zero could have counted. Its energy hasn't been tested against measurement."], "structure": {"cell": {"a": 3.674, "c": 10.986}, "sites": [["Ta", "1a", 0, 0, 0], ["Ni", "1c", 0.5, 0.5, 0], ["Ni", "2e", 0, 0.5, 0.5], ["Ni", "2h", 0.5, 0.5, 0.3303], ["Ni", "4i", 0, 0.5, 0.1598], ["Sn", "2g", 0, 0, 0.333]], "relaxed_in": "r²SCAN", "starting_structure": "a calculated one from the Alexandria database"}, "values": {"unscreened_plasma_energy_of_free_electrons_eV": 2.06, "least_unscreened_plasma_energy_over_polarisations_eV": 1.3, "polarisation_of_plasmon_and_onset": "across c", "lowest_plasmon_eV": 16.53, "interband_onset_eV": null, "reflectance_percent": {"450 nm": 53, "550 nm": 59, "633 nm": 62, "650 nm": 62}, "permittivity_at_633_nm": {"ε1": -6.2, "ε2": 25}, "interband_ε2": {"0.5 eV": 31, "0.75 eV": 64, "1 eV": 61, "1.25 eV": 65, "1.5 eV": 46, "2 eV": 24, "3 eV": 15, "5 eV": 8.1}, "plasmonic_quality_−ε1/ε2_at_633_nm": 0.24, "colour_CIELAB": {"L*": 81, "a*": 1, "b*": 6, "C*": 6}, "sunlight_absorbed_by_an_opaque_piece_percent": 37, "daylight_through_a_10_nm_film_percent": 21, "width_of_hyperbolic_range_eV": 0.0, "absorption_of_a_small_sphere_in_water_um2_per_um3": {"400 to 700 nm": 14, "700 to 1350 nm": 2.9}, "mean_interband_ε2_from_800_to_2500_nm": 57}, "ground_state": {"method": "r²SCAN", "program": "dft", "energy_above_hull_meV_per_atom": 0, "magnetic_order": "none"}, "notes_on_the_results": {"notes": ["The free electrons' plasma energy is 2.06 eV (2.3 across c and 1.3 along c). The plasmon is given for light polarised across c, where the crystal conducts best. That polarisation's ε₁ first rises through zero at 0.28 eV, but with an ε₂ of 53 that is too damped to count as a plasmon. The lowest zero that is sharp, or has little loss, is the plasmon at 16.53 eV.", "Up to 8 eV, the mean ε₂ of the transitions between bands has a local peak of 64 at 1.2 eV. For light polarised across c, the ε₂ of the transitions between bands is already over 1 at 0.3 eV, the lowest energy that is looked at, so no onset is given. A clear window, in which it stays under 1 just above the plasmon, is looked for only where the plasmon lies under 5 eV.", "At 633 nm, depending on the polarisation, it reflects 64% across c and 57% along c, a contrast of 7 points.", "The absorption of a small sphere of it in water has no strong, clear peak between 0.5 and 5 eV, but rises to 62 μm² per μm³ by 5 eV. The sphere's plasmon needs ε₁ near −3.5 and a small ε₂.", "From 5.31 eV to 5.52 eV, ε₁ is negative for one polarisation and positive for another, and that is the widest of several such stretches. But to count as hyperbolic it has to be larger in size than ε₂ in both, and no such range is 0.05 eV wide. Within that stretch it comes nearest at 5.44 eV, where ε is −0.88 + 8.2i across c and 0.96 + 8.8i along c."]}, "run_times": {"this_property": ["r²SCAN single point with independent-particle optics (12 atoms, 392 k-points, 203 bands, k·p interpolation between the k-points): 4.3 min on 4 vCPUs (AMD EPYC)."]}}